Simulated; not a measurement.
{"formula": "CaYPdAu", "space_group": "F-43m", "property": "optical response and colour of a metal", "method": {"name": "r²SCAN", "program": "dft", "known_error": "In our tests on 21 metals, its reflectance near 633 nm missed the measured one by 4 percentage points in the median, but by 19 to 28 in copper, TiN and AuAl₂, and in an earlier test by 38 in VN."}, "notes": ["The spectrum is that of independent particles, without local fields or spin–orbit coupling. The free electrons' damping isn't calculated, but taken as 0.1 eV. The transitions between bands are smeared by 0.1 eV, and their lifetimes, which would smooth peaks and dips, are left out.", "A reflectance is a flat surface's at normal incidence, and the colour is that of its mirror reflection in daylight. They and ε are means over polarisations. The film is free-standing and has that mean ε, and the sunlight is AM1.5G. The sphere is far smaller than the wavelength, and a value for a range is a mean over photon energy.", "r²SCAN puts the filled d bands of Au too high, so any transitions from them begin too low, in a true metal by some tenths of an eV.", "The lowest plasmon is taken as the first energy at which ε₁ rises through zero with an ε₂ under 2, or under 5 if that zero is sharp. The strongest peak of energy loss can lie far higher."], "structure": {"cell": {"a": 7.073}, "sites": [["Ca", "4a", 0, 0, 0], ["Y", "4b", 0.5, 0.5, 0.5], ["Pd", "4c", 0.25, 0.25, 0.25], ["Au", "4d", 0.75, 0.75, 0.75]], "relaxed_in": "r²SCAN", "starting_structure": "a calculated one from the Alexandria database"}, "values": {"unscreened_plasma_energy_of_free_electrons_eV": 6.11, "lowest_plasmon_eV": 7.31, "interband_onset_eV": null, "reflectance_percent": {"450 nm": 33, "550 nm": 52, "633 nm": 60, "650 nm": 60}, "permittivity_at_633_nm": {"ε1": -6.7, "ε2": 9.5}, "interband_ε2": {"0.5 eV": 30, "0.75 eV": 7.5, "1 eV": 3.7, "1.25 eV": 3.3, "1.5 eV": 6.3, "2 eV": 8.3, "3 eV": 5.8, "5 eV": 6.0}, "plasmonic_quality_−ε1/ε2_at_633_nm": 0.7, "colour_CIELAB": {"L*": 77, "a*": 2, "b*": 21, "C*": 21}, "sunlight_absorbed_by_an_opaque_piece_percent": 36, "daylight_through_a_10_nm_film_percent": 50, "absorption_of_a_small_sphere_in_water_um2_per_um3": {"400 to 700 nm": 34, "700 to 1350 nm": 8.9}, "mean_interband_ε2_from_800_to_2500_nm": 7.2}, "ground_state": {"method": "r²SCAN", "program": "dft", "energy_above_hull_meV_per_atom": 70, "magnetic_order": "none"}, "notes_on_the_results": {"notes": ["The mean ε₁ first rises through zero at 2.73 eV, but with an ε₂ of 5.7 that is too damped to count as a plasmon. The lowest zero that is sharp, or has little loss, is the plasmon at 7.31 eV.", "Up to 8 eV, the mean ε₂ of the transitions between bands has local peaks of 11 at 1.8 eV, 6.6 at 3.6 eV and 8.7 at 5.4 eV. It is already over 1 at 0.3 eV, the lowest energy that is looked at, so no onset is given. A clear window, in which it stays under 1 just above the plasmon, is looked for only where the plasmon lies under 5 eV.", "Between 0.5 and 5 eV, a small sphere of it in water absorbs with its most prominent peak at 2.47 eV, where its cross-section for each volume is 45 μm² per μm³ and ε is −2.0 + 5.5i. The sphere's plasmon needs ε₁ near −3.5 and a small ε₂."]}, "run_times": {"this_property": ["r²SCAN single point with independent-particle optics (4 atoms, 9×9×9 k-mesh, 71 bands, k·p interpolation between the k-points): 52 s on 4 vCPUs (Intel Xeon)."]}}